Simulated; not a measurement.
{"formula": "V3Sn", "space_group": "Cmcm", "property": "surface energy and work function", "of": {"face": "(0 0 1)", "termination": "V3Sn, with V3Sn at 2.26 Å beneath it as cut"}, "method": {"name": "r²SCAN on a slab", "program": "dft", "known_error": "In our r²SCAN tests on four faces of Fe and Ni, work functions were 0.25 to 1.0 eV too low, and Fe's mean surface energy matched measurement; other magnets' are untested."}, "notes": ["The slab was started in the crystal's magnetic order, and no other was tried at the face.", "The surface stress is rough: in our test on one face of a metal, it went from 0.8 to 1.9 N/m with the mesh and the thickness.", "The moments are sizes, for each element's outermost atoms, however deep those lie. Each is within a sphere whose radius is about 0.4 of its atom's shortest bond, so a change in that bond at the face changes the value by that alone.", "The cut breaks 21.6 V–Sn (2.83 to 2.91 Å) and 21.6 V–V (2.67 to 2.72 Å) bonds per nm², for the two new faces together.", "The slab is bare and stoichiometric. A learned potential (PET-OMat) chose its cut and starting positions, from which r²SCAN relaxed it, with its middle held. A reconstruction may have been missed, and no other thickness was tried.", "The values leave out spin–orbit coupling.", "The remaining notes are on the crystal's structure and ground state.", "A real form can lie above another if it is made at high pressure or temperature. DFT can also misrank two forms, as r²SCAN puts rutile above anatase, and hcp Co above bcc.", "r²SCAN can give a metal moments that are too large, or that the real one lacks, and can choose the wrong order."], "caution": "The crystal's structure or ground state is in some doubt; see the notes after the results.", "values": {"surface_energy_J_per_m2": 1.71, "work_function_eV": 4.49, "tensile_surface_stress_averaged_over_directions_N_per_m": 1.5, "outer_atoms_move_out_from_slab_middle_A": {"V": -0.08, "Sn": 0.24}, "moment_within_spheres_of_topmost_atoms_μB": {"V": 1.84}, "their_moment_within_spheres_in_the_crystal_μB": {"V": {"least": 0.86, "greatest": 1.34}}}, "structure": {"cell": {"a": 5.556, "b": 9.977, "c": 4.522}, "sites": [["V", "4c", 0, 0.1637, 0.25], ["V", "8g", 0.2172, 0.9284, 0.25], ["Sn", "4c", 0, 0.6665, 0.25]], "relaxed_in": "r²SCAN", "starting_structure": "a measured one from the Crystallography Open Database", "slab": {"atoms": 24, "thickness_A": 13.6, "surface_cell": {"a": 5.56, "b": 5.71, "gamma": 119.1}}}, "ground_state": {"method": "r²SCAN", "program": "dft", "energy_above_hull_meV_per_atom": 52, "magnetic_order": "ferrimagnetic"}, "notes_on_the_results": {"notes": ["The remaining notes are on the crystal's structure and ground state.", "The crystal's relaxation began in space group P6_3/mmc with 8 atoms in the primitive cell, and didn't keep that symmetry.", "The crystal lies 52 meV per atom above another structure of this formula, a measured one (COD 1540204) in space group Pm-3n."]}, "run_times": {"this_property": ["The learned potential PET-OMat, first guess at the structure, which DFT may not use (8 atoms): 7 s on 4 vCPUs (AMD EPYC).", "The learned potential PET-OMat, screening and relaxations of candidate slabs, 3 runs (at most 96 atoms): from 48 s (1 face) to 3.6 min (12 faces) on 16 vCPUs (AMD EPYC), summing to 5.9 min.", "r²SCAN relaxation in a fixed cell, 3 runs (24 atoms, spin-polarised, cell with vacuum): from 62 s (56 k-points, 6 steps) to 85 s (56 k-points, 7 steps) on 16 vCPUs (AMD EPYC), summing to 3.8 min.", "r²SCAN single point, 6 runs (spin-polarised): from 20 s (8 atoms, 1,500 k-points) to 82 s (24 atoms, 120 k-points, cell with vacuum) on 16 vCPUs (AMD EPYC), summing to 5.2 min.", "Together these used 4.0 vCPU-hours.", "These runs were for 3 cuts of its faces together."]}}